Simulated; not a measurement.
{"material": "amorphous Si₁O₁.₇₁N₀.₁₉ on GaAs", "family": "amorphous insulators on silicon, germanium and other cubic channels", "design": {"channel": "GaAs", "host": "Si", "guest": "Si", "share": 0.1, "nitrogen": 0.1}, "what": "band alignment of amorphous Si₁O₁.₇₁N₀.₁₉ and GaAs(001), as the mean of 10 stacks", "method": "A stack is periodic, with two abrupt interfaces on GaAs(001), and has no native oxide, interlayer, hydrogen or fixed charge. Both of the channel's faces end in Ga. The insulator has just enough extra anions to take the electrons of the faces' cut bonds. The insulator was melted and quenched between the faces by the learned potential PET-MAD, with every mass set to 25 u, under restraints that keep the channel whole, its back bonds free of anions, the anions apart and the film unpolarised. Then r²SCAN relaxed it for up to about eight steps at one k-point, with the channel's inner planes held, and lined up the two sides by the potentials at their atoms. The insulator's edges are medians over 6 cells of the glass alone, which PET-MAD quenched and r²SCAN relaxed. They are from PBE0 with 1/ε∞ of exact exchange, in one snapshot of PET-MAD's zero-point and 300 K vibrations. The channel's edges are HSE06's at r²SCAN's lattice, with the valence edge raised as spin–orbit coupling raises r²SCAN's. The code is our DFT code, but for the channel's lattice and spin–orbit shift and the glass's ε∞, which are VASP's. The optical permittivity is from r²SCAN in VASP.", "check_against_measurements": {"summary": "This method failed its check, against internal photoemission from one group on 12 channels and photoemission from seven groups on silicon. Between channels, a change in the insulator's conduction edge over the channel's valence edge was 0.68 eV off (root mean square), where 0.5 was allowed and predicting no change gives 0.70. A change of insulator was 0.69 eV off for electrons, against 0.64, and 0.87 for holes, against 0.92. Without silica, both were about twice as far off as predicting no change. Against internal photoemission, the conduction edges of insulators other than silica lay 0.5 eV too low on silicon, on average, and 0.5 eV too high on germanium. Barriers for holes were 0.7 eV too high on average, and Al₂O₃'s and HfO₂'s on silicon 0.9 to 2.3 eV too high. Nine of the alloy channels weren't compared, SiGe among them. The channel's gap, which the barrier for electrons subtracts, is unchecked, as are the density, the permittivity and the bonds.", "properties": {}}, "caveats": ["The potential feels no long-range field, and it sets where the ions near the interface end up, and so the interface's dipole. Melting eight pairs again in r²SCAN moved their mean barriers by up to 0.7 eV, and the standard errors leave that out.", "A stack has a gap if r²SCAN gives it over 0.3 eV at its one k-point. The others are averaged in, and the mean is unsound if they are the majority.", "By our own rule, a cell is partly crystallised if its cations' strongest Bragg peak is over half a perfect crystal's. Glassy ones have 0.15 to 0.4 of it, and some lie between.", "The hybrid's gaps of these glasses can miss those of real films by about 2 eV either way. Silica's is 9.9 eV against a measured 8.9 (Afanas'ev and Stesmans, 2000)."], "percent_of_stacks_with_a_gap": 70.0, "channel_gap_ev": 1.231, "values": {"electron_barrier_ev": 3.853, "hole_barrier_ev": 3.462, "insulator_gap_ev": 8.546, "density_g_cm3": 2.292, "optical_permittivity": 2.27}, "standard_errors_of_sampling": {"electron_barrier_ev": 0.189, "hole_barrier_ev": 0.246, "insulator_gap_ev": 0.257, "density_g_cm3": 0.049, "optical_permittivity": 0.028}, "standard_deviation_between_stacks_ev": 0.533, "with_the_glass_edges_from": {"r2scan": {"electron_barrier_ev": 2.757, "hole_barrier_ev": 1.244}, "hse06": {"electron_barrier_ev": 3.024, "hole_barrier_ev": 2.017}, "dielectric_dependent_pbe0_at_rest": {"electron_barrier_ev": 4.002, "hole_barrier_ev": 3.541}}, "partly_crystallised_but_counted_with_the_rest": {"stacks": "0 of 10", "cells_of_the_glass": "0 of 6"}, "definitions": "The barrier for holes is the channel's valence edge less the insulator's, and that for electrons is the insulator's conduction edge less the channel's. By our own rule, the glass's valence edge passes over one filled level for every 20 anions, which in oxides usually puts it 0.2 to 0.7 eV under the highest, and with nitrogen can put it further. Its conduction edge passes over up to as many empty levels that are spread over fewer than ten atoms.", "run_times": ["r²SCAN and HSE06 on the channel's crystal in our DFT code (8 atoms): 46 s on 16 vCPUs (Intel Xeon).", "melt, quench and vibrations of the glass with PET-MAD, 6 runs (119 atoms): 1,652 to 2,579 s each on 4 vCPUs (AMD EPYC).", "r²SCAN relaxation of the glass in our DFT code, 6 runs (119 atoms): 101 to 241 s each on 16 vCPUs (AMD EPYC, Intel Xeon).", "levels of the glass in our DFT code, once with HSE06 and twice with dielectric-dependent PBE0, 6 runs (119 atoms): 208 to 285 s each on 16 vCPUs (AMD EPYC).", "melt and quench of the insulator on the channel with PET-MAD, 10 runs (248 atoms): 570 to 1,931 s each on 16 vCPUs (AMD EPYC, Intel Xeon).", "r²SCAN relaxation of the stack in our DFT code, 10 runs (248 atoms): 221 to 701 s each on 16 vCPUs (AMD EPYC, Intel Xeon)."]}